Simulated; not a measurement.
{"formula": "Pb3Zr2TiO9", "space_group": "Cm", "property": "relaxed structure and formation energy", "method": {"name": "r²SCAN", "program": "dft", "known_error": "On oxides and halides in our tests, it missed measured formation enthalpies by 0.07 eV per atom and volumes by 1% on average. Its competing phases and elements may have used one too. Put on one zero, their energies agreed within 0.13 meV per atom in nine of ten, but about one magnetic run in fifty ended in another state."}, "notes": ["A learned potential took the relaxation's first steps, and DFT finished it. No distortion of lower symmetry was looked for, except any that an order of spins or orbitals brings, so the crystal may be unstable against one.", "The values with spin–orbit coupling rest on a further run, with no atom moved. All the others leave it out. In our tests on four compounds of Pb, formation energies lay 0.12 eV per atom below measured enthalpies on average without the coupling, and 0.03 below with it.", "The hull is built from a list of measured and predicted phases of these elements, in the same method. Most of those were relaxed by a learned potential and then loosely by DFT, which in a few left the potential's cell as it was.", "In our tests the cohesive energies of 22 transition metals missed by 0.4 eV per atom on average, and a compound carries its elements' errors in proportion.", "Without spin–orbit coupling, which lowers free atoms of Tl, Pb, Bi and Po, the cohesive energy is too high.", "A label such as Pb1 counts that element's sites, in the structure's order.", "The formation energy is relative to fcc Pb, ω-Zr (lower in r²SCAN than its usual form), ω-Ti (lower in r²SCAN than its usual form) and O₂ molecules.", "In a wide-gap oxide of Ti, V, Nb, Ta, Mo or W, the gap in r²SCAN is typically 0 to 15% below the measured edge of absorption, by our tests.", "With spin–orbit coupling a gap in r²SCAN is usually too narrow, so it needn't be nearer the real one than the gap without."], "values": {"formation_energy_eV_per_atom": -2.646, "energy_above_hull_meV_per_atom": 32, "cohesive_energy_eV_per_atom": 5.98, "band_gap_eV": 3.26, "gap_is_direct": true, "least_direct_gap_eV": 3.26, "density_g_per_cm3": 7.8, "volume_Å3_per_atom": 14.13, "magnetic_order": "none", "formation_energy_with_spin_orbit_eV_per_atom": -2.583, "band_gap_with_spin_orbit_eV": 3.06, "least_direct_gap_with_spin_orbit_eV": 3.06, "dimensions_of_bonding": 3, "is_polar": true, "nearest_neighbours_Å": {"Ti–O": 1.83, "Zr–O": 2.02, "Pb–O": 2.39}, "neighbours": {"Pb1": "9 O (3 at 2.39 to 2.42 and 6 at 2.92 to 2.99 Å) [distorted PbO₃ trigonal pyramid; 3 more O at 3.49 to 3.59 Å]", "Pb2": "7 O (3 at 2.40 to 2.46 and 4 at 2.93 to 2.99 Å) [2 more O at 3.08 Å]", "Pb3": "9 O at 2.40 to 3.08 Å [2 more O at 3.32 Å]", "Zr1 and Zr2": "6 O at 2.02 to 2.18 Å [ZrO₆ octahedron, angles 79 to 99°]", "Ti": "6 O (4 at 1.83 to 1.99 and 2 at 2.38 Å) [TiO₆ octahedron, uneven bonds, angles 76 to 105°]", "O1 and O2": "1 Ti at 1.88 to 1.99 Å, 1 Zr at 2.07 to 2.18 Å and 3 Pb (1 at 2.39 to 2.40 and 2 at 2.99 Å)", "O3": "2 Zr at 2.05 and 2.16 Å (166° apart) and 3 Pb (1 at 2.40 and 2 at 2.99 Å)", "O4": "2 Ti at 1.83 and 2.38 Å and 3 Pb (1 at 2.42, 1 at 2.76 and 1 at 2.99 Å)", "O5 and O6": "2 Zr at 2.02 to 2.18 Å (167° apart) and 2 Pb (1 at 2.46 to 2.48 and 1 at 2.92 to 2.93 Å)"}, "shortest_distances_of_other_pairs_Å": {"Pb–Zr": 3.29, "Pb–Ti": 3.33, "Pb–Pb": 3.82, "Zr–Ti": 4.0}, "lowest_mixture_of_other_formulas": [{"formula": "ZrO2", "space_group": "P2_1/c", "share_of_atoms": 0.4, "formation_energy_eV_per_atom": -3.742, "structure_is_from": "the Materials Project"}, {"formula": "PbTiO3", "space_group": "P4mm", "share_of_atoms": 0.333, "formation_energy_eV_per_atom": -2.544, "structure_is_from": "the Materials Project"}, {"formula": "PbO", "space_group": "P4/nmm", "share_of_atoms": 0.267, "formation_energy_eV_per_atom": -1.248, "structure_is_from": "the Materials Project"}], "energy_above_that_mixture_meV_per_atom": 32}, "structure": {"cell": {"a": 5.96, "b": 5.84, "c": 12.179, "beta": 90.65}, "sites": [["Pb", "2a", 0, 0, 0], ["Pb", "2a", 0.0036, 0, 0.3425], ["Pb", "2a", 0.0024, 0, 0.6864], ["Zr", "2a", 0.4472, 0, 0.1843], ["Zr", "2a", 0.4486, 0, 0.5276], ["Ti", "2a", 0.4715, 0, 0.8564], ["O", "2a", 0.3997, 0, 0.0159], ["O", "2a", 0.403, 0, 0.7053], ["O", "2a", 0.4046, 0, 0.3602], ["O", "4b", 0.1586, 0.2517, 0.8633], ["O", "4b", 0.1656, 0.2363, 0.1965], ["O", "4b", 0.1679, 0.2369, 0.5393]], "relaxed_in": "r²SCAN", "before_relaxation": {"source": "a calculated one from the Materials Project", "space_group": "Cm", "cell": {"a": 6.015, "b": 5.905, "c": 12.388, "beta": 91}, "sites": [["Pb", "2a", 0, 0, 0], ["Pb", "2a", 0.0012, 0, 0.3426], ["Pb", "2a", 0.0043, 0, 0.6863], ["Zr", "2a", 0.4494, 0, 0.1868], ["Zr", "2a", 0.4505, 0, 0.5289], ["Ti", "2a", 0.4737, 0, 0.8589], ["O", "2a", 0.4047, 0, 0.02], ["O", "2a", 0.4085, 0, 0.7095], ["O", "2a", 0.4117, 0, 0.3639], ["O", "4b", 0.1617, 0.2526, 0.8678], ["O", "4b", 0.1719, 0.2382, 0.2028], ["O", "4b", 0.1725, 0.2375, 0.5436]]}}, "notes_on_the_results": {"notes": ["Through its 9 O, Pb1 shares faces with 1 Zr and 3 Ti, edges with 6 Pb, 2 Zr and 1 Ti, and corners with 4 Pb. Through its 7 O, Pb2 shares faces with 2 Zr, edges with 2 Pb and 4 Zr, and corners with 8 Pb. Through its 9 O, Pb3 shares faces with 3 Zr and 1 Ti, edges with 6 Pb, 1 Zr and 2 Ti, and corners with 6 Pb. Through its 6 O, Zr1 shares faces with 2 Pb, edges with 4 Pb, and corners with 5 Zr (Zr–O–Zr 166 to 167°) and 1 Ti. Through its 6 O, Zr2 shares faces with 4 Pb, edges with 3 Pb, and corners with 5 Zr (Zr–O–Zr 166 to 167°) and 1 Ti. Through its 6 O, Ti shares faces with 4 Pb, edges with 3 Pb, and corners with 2 Zr and 4 Ti (Ti–O–Ti 165°).", "Another structure of this formula, one from the Materials Project in space group P3m1, lies 4 meV per atom above the crystal, which counts as a tie, and has nearly the same volume.", "No moments survive from a start with parallel spins.", "The band gap is direct, at the zone-boundary point k = (0, 0, 0.5). Here k is in the reciprocal axes of the conventional cell."]}, "run_times": {"relaxation_and_ground_state": ["The learned potential PET-MAD, first guess at the structure, which DFT may not use (15 atoms): 12 s on 4 vCPUs (Intel Xeon).", "r²SCAN single point, 2 runs (15 atoms): 8 s (32 k-points) and 19 s (50 k-points, spin-polarised) on 4 vCPUs (AMD EPYC).", "r²SCAN single point (15 atoms, 196 k-points): 10 s on 16 vCPUs (AMD EPYC).", "r²SCAN relaxation (15 atoms, 50 k-points, 7 steps): 10 s on 16 vCPUs (AMD EPYC).", "r²SCAN single point with band energies (15 atoms, 50 k-points, bands at 78 k-points): 15 s on 16 vCPUs (AMD EPYC).", "r²SCAN single point with band energies (15 atoms, 50 k-points, bands at 5 k-points): 9 s on 4 vCPUs (AMD EPYC).", "r²SCAN+SOC single point with band energies, 2 runs (15 atoms, 32 k-points): 12 s (bands at 9 k-points) and 27 s (with a search for the band edges over many further k-points) on 16 vCPUs.", "Together these used 23 vCPU-minutes."]}}